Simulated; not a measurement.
{"formula": "SrAg2SnSe3S", "space_group": "P1", "property": "electronic permittivity and Born charges", "method": {"name": "HSE06 perturbation theory, with the ions held, on the structure from r²SCAN+rVV10", "program": "dft", "known_error": "In our tests of HSE06 on 19 crystals without moments, the electronic permittivity was typically 2% from the measured one, and at worst 35% too low."}, "notes": ["The indices and the reflectance, at normal incidence, hold well below the gap and above the vibrations, and the polarisability is by Clausius and Mossotti's relation. A single permittivity is a mean over directions, and the single index and the reflectance follow from the mean electronic permittivity. The principal indices are listed lowest first, and the birefringence is their spread.", "Tensors have x along a and y in the plane of a and b, and a Born tensor is that of the atom at its site's listed position, with a row for each direction of the field. An element's sites are numbered in the structure's order.", "The structure's stability wasn't tested in HSE06.", "The values leave out spin–orbit coupling.", "The remaining notes are on the crystal's structure and ground state.", "r²SCAN+rVV10 puts Cu's and Ag's filled d levels too high, so such a compound's gap is typically 0.6 to 1.1 eV too narrow, and can close."], "caution": "Some of these results are doubtful; see the notes after them.", "structure": {"cell": {"a": 6.435, "b": 6.463, "c": 6.484, "alpha": 104.26, "beta": 111.33, "gamma": 113.18}, "sites": [["Ag", "1a", 0, 0, 0], ["Ag", "1a", 0.0037, 0.6145, 0.647], ["Sr", "1a", 0.5048, 0.8215, 0.3325], ["Sn", "1a", 0.4916, 0.3194, 0.8288], ["Se", "1a", 0.4995, 0.9376, 0.854], ["Se", "1a", 0.5004, 0.3449, 0.4483], ["Se", "1a", 0.9067, 0.7069, 0.2103], ["S", "1a", 0.1046, 0.2967, 0.8168]], "relaxed_in": "r²SCAN+rVV10", "starting_structure": "a calculated one from the Open Quantum Materials Database"}, "values": {"electronic_permittivity": 6.75, "refractive_index": 2.6, "principal_refractive_indices": [2.419, 2.633, 2.731], "birefringence": 0.312, "reflectance_below_the_gap": 0.197, "electronic_polarisability_Å3_per_formula_unit": 32.3, "electronic_permittivity_tensor": [[6.59, 0.51, 0.43], [0.51, 7.15, -0.32], [0.43, -0.32, 6.5]], "born_charges_e": [{"site": "Ag1", "mean": 1.18, "tensor": [[1.24, 0.31, 0.29], [0.18, 1.25, -0.14], [0.39, -0.06, 1.04]]}, {"site": "Ag2", "mean": 1.09, "tensor": [[1.0, 0.09, 0.35], [0.28, 1.29, -0.31], [0.27, -0.41, 0.97]]}, {"site": "Sr", "mean": 2.76, "tensor": [[2.81, -0.23, -0.09], [-0.21, 2.61, -0.01], [-0.1, -0.01, 2.87]]}, {"site": "Sn", "mean": 3.02, "tensor": [[2.91, 0.14, -0.22], [0.11, 3.21, 0.15], [-0.21, 0.12, 2.93]]}, {"site": "Se1", "mean": -1.93, "tensor": [[-1.75, -0.05, 0.13], [0.16, -2.28, 0.4], [0.06, 0.3, -1.75]]}, {"site": "Se2", "mean": -1.93, "tensor": [[-1.43, -0.07, 0.11], [-0.04, -2.27, 0.33], [0.04, 0.18, -2.08]]}, {"site": "Se3", "mean": -2.0, "tensor": [[-2.1, -0.22, -0.26], [-0.32, -1.75, -0.24], [-0.16, -0.03, -2.15]]}, {"site": "S", "mean": -2.19, "tensor": [[-2.67, 0.03, -0.31], [-0.16, -2.06, -0.18], [-0.28, -0.09, -1.84]]}]}, "ground_state": {"method": "r²SCAN+rVV10", "program": "dft", "energy_above_hull_meV_per_atom": 19, "magnetic_order": "none"}, "notes_on_the_results": {"notes": ["Where the gap without exact exchange is narrow or closed, as it is here, HSE06's electronic permittivity can be far off."]}, "run_times": {"this_property": ["HSE06 single point (8 atoms, 48 k-points): 33 s on 16 vCPUs (Intel Xeon).", "HSE06 DFPT permittivity and Born charges with their ground state (8 atoms, 48 k-points, 4×4×4 k-mesh for the field's response in a reduced basis, 8×8×8 k-mesh for the sum of the electric susceptibility, 2×2×2 k-mesh for the exact exchange in that response): 29 min on 32 vCPUs (Intel Xeon).", "Together these used 16 vCPU-hours."]}}